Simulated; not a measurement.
{"formula": "La3Al2Si4", "space_group": "C2/m", "property": "plasma frequency and Fermi velocity", "method": {"name": "r²SCAN", "program": "The DFT code and BoltzTraP2 26.3.1", "known_error": "In our tests on 28 metals, its plasma frequencies missed the measured ones by 13% in the median and were mostly too high, most of all in the magnets Fe and FeSn, at 1.7 and 2.6 times the measured."}, "notes": ["BoltzTraP2 interpolated the bands from 2378 irreducible k-points. The sums over the Fermi surface are at 300 K, without spin–orbit coupling. The plasma frequency is Drude's, unscreened. All electrons are taken to have one mean free path λ, which isn't calculated. Correlations that make electrons heavier are left out."], "structure": {"cell": {"a": 11.624, "b": 4.193, "c": 8.813, "beta": 110.85}, "sites": [["La", "2a", 0, 0, 0], ["La", "4i", 0.386, 0, 0.3112], ["Al", "4i", 0.3184, 0, 0.677], ["Si", "4i", 0.1072, 0, 0.4026], ["Si", "4i", 0.2743, 0, 0.9461]], "relaxed_in": "r²SCAN", "starting_structure": "a calculated one from the Alexandria database"}, "values": {"plasma_frequency_eV": 3.28, "rms_fermi_velocity_1e5_m_per_s": 4.6, "resistivity_times_mean_free_path_1e-16_ohm_m2": 22.5, "lowest_plasma_frequency_eV": 2.94, "highest_plasma_frequency_eV": 3.5, "resistivity_times_mean_free_path_along_best_axis_1e-16_ohm_m2": 19.4, "resistivity_times_mean_free_path_along_worst_axis_1e-16_ohm_m2": 27.0}, "ground_state": {"method": "r²SCAN", "program": "dft", "energy_above_hull_meV_per_atom": 94, "magnetic_order": "none"}, "notes_on_the_results": {"notes": ["The plasma frequency is 3.50 eV along b, 3.37 at 14° from c and 2.94 at 14° from the normal to the bc plane, with a root mean square of 3.28. On their own k-mesh, these sums have 0.43 states per eV and atom at the Fermi level.", "The resistivity times λ is 19.4 × 10⁻¹⁶ Ω m² along b, 22.4 at 7° from c and 27.0 at 7° from the normal to the bc plane, with a harmonic mean of 22.5.", "The remaining notes are on the crystal's structure and ground state.", "Another structure of this formula, one from Alexandria in space group C2/m too but with its atoms arranged differently, lies 59 meV per atom below the crystal."]}, "run_times": {"this_property": ["r²SCAN single point with band energies, 7 runs (9 atoms, 240 k-points): from 8 s (bands at 111 k-points) to 62 s (bands at 2,378 k-points) on 16 vCPUs, summing to 2.8 min.", "BoltzTraP2, band interpolation and Boltzmann transport, 4 runs (9 atoms, 5 bands): from 3 s (111 irreducible k-points) to 27 s (2,378 irreducible k-points) on 4 vCPUs (AMD EPYC), summing to 38 s.", "Together these used 47 vCPU-minutes."]}}